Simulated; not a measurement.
{"material": "amorphous In₂Ti₂O₇ on 4H-SiC", "family": "amorphous insulators on GaN and silicon carbide", "design": {"channel": "4H-SiC", "host": "Ti", "guest": "In", "share": 0.5, "nitrogen": 0}, "what": "one periodic stack of partly crystallised In₂Ti₂O₇ and 4H-SiC(0001), with two interfaces", "formula": "In18Ti18C120H24O75Si120", "method": "Quenched from the melt with the learned potential PET-MAD, and partly relaxed in r²SCAN with the channel's inner planes held. The barriers use this stack's line-up, HSE06 edges for the channel, and dielectric-dependent PBE0 edges for the vibrating glass. The channel is two mirrored halves, whose backs are capped with hydrogen and face each other across a gap.", "check_against_measurements": {"summary": "Barriers for holes were compared with 18 photoemission values from three groups, mostly of simple oxides on GaN. A change of insulator within one group's values was 0.63 eV off, against 1.03 eV for predicting no change, but among the metal oxides alone it was hardly better than predicting no change. Barriers for electrons failed the same check (1.6 eV off, no better than no change), and oxynitrides, the interface's own dipole and the other properties are unchecked.", "properties": {"barrier for holes": {"bar": "missed, with an error in a change of 0.63 eV, where 0.5 was allowed and predicting no change gives 1.03", "least_change_taken_as_resolved": "0.65 eV"}}, "failed": {"barrier for electrons": "an error in a change of 1.63 eV, against a bar of 0.50 and 1.60 for predicting no change"}}, "known_limit": "Against 12 measured cases on GaN and SiC, ten of this method's conduction edges were within about 0.8 eV, as often high as low. MgO's was about 3 eV too low, and that of an oxide of Al and Ti 1.5 eV too high. So a change in the barrier for electrons between insulators was no better than predicting none.", "caveats": ["By our own rule, a cell is partly crystallised if its cations' strongest Bragg peak is over half a perfect crystal's. Glassy ones have 0.15 to 0.4 of it, and some lie between.", "The hybrid's gaps of these glasses can miss those of real films by about 2 eV either way. Silica's is 9.9 eV against a measured 8.9 (Afanas'ev and Stesmans, 2000), and MgO's barriers on GaN are 2.3 eV for holes and 0.1 for electrons, against a measured 1.2 and 2.8 (Supardan and colleagues, 2019)."], "quench_ps": 13.8, "partly_crystallised": true, "strongest_bragg_peak_of_the_cations": 0.549, "barriers_ev": {"electrons": -1.257, "holes": 2.522}, "r2scan_gap_at_one_k_point_ev": 0.746, "largest_force_left_ev_angstrom": 0.544, "structure_from_learned_potential": {"lattice_angstrom": [[9.228, 5.328, 0.0], [-9.228, 5.328, 0.0], [0.0, 0.0, 44.626]], "sites_fractional": [["Si", 0.9969, 0.5018, 0.6164], ["Si", 0.1662, 0.8373, 0.6159], ["Si", 0.0031, 0.0036, 0.6148], ["Si", 0.1668, 0.3389, 0.6148], ["Si", 0.3318, 0.6681, 0.6151], ["Si", 0.3364, 0.1699, 0.6159], ["Si", 0.5012, 0.5067, 0.6135], ["Si", 0.6648, 0.8359, 0.6135], ["Si", 0.4998, 0.0037, 0.6141], ["Si", 0.6654, 0.3342, 0.6137], ["Si", 0.8328, 0.6701, 0.6147], ["Si", 0.8317, 0.1682, 0.6137], ["C", 0.1649, 0.6678, 0.6015], ["C", 0.3336, 0.0032, 0.6002], ["C", 0.1698, 0.1715, 0.6008], ["C", 0.3329, 0.5034, 0.5997], ["C", 0.4971, 0.8352, 0.5999], ["C", 0.4998, 0.337, 0.6004], ["C", 0.6677, 0.6712, 0.5993], ["C", 0.8342, 0.0018, 0.6001], ["C", 0.6663, 0.1687, 0.5992], ["C", 0.8326, 0.5018, 0.6005], ["C", 1.0, 0.8361, 0.6002], ["C", 0.9983, 0.3362, 0.6004], ["Si", 0.1662, 0.6667, 0.5587], ["Si", 0.333, 0.0004, 0.5582], ["Si", 0.1676, 0.1675, 0.5584], ["Si", 0.333, 0.5005, 0.5579], ["Si", 0.4989, 0.8333, 0.5579], ["Si", 0.4995, 0.3336, 0.5581], ["Si", 0.6671, 0.6676, 0.5576], ["Si", 0.8337, 0.0001, 0.558], ["Si", 0.6666, 0.167, 0.5576], ["Si", 0.8335, 0.5003, 0.5582], ["Si", 0.0001, 0.8339, 0.5583], ["Si", 0.9996, 0.3341, 0.5582], ["C", 0.1667, 0.5, 0.5437], ["C", 0.3333, 0.8333, 0.5437], ["C", 0.1667, 1.0, 0.5437], ["C", 0.3333, 0.3333, 0.5437], ["C", 0.5, 0.6667, 0.5437], ["C", 0.5, 0.1667, 0.5437], ["C", 0.6667, 0.5, 0.5437], ["C", 0.8333, 0.8333, 0.5437], ["C", 0.6667, 1.0, 0.5437], ["C", 0.8333, 0.3333, 0.5437], ["C", 0.0, 0.6667, 0.5437], ["C", 0.0, 0.1667, 0.5437], ["Si", 0.1667, 0.5, 0.5012], ["Si", 0.3333, 0.8333, 0.5012], ["Si", 0.1667, 1.0, 0.5012], ["Si", 0.3333, 0.3333, 0.5012], ["Si", 0.5, 0.6667, 0.5012], ["Si", 0.5, 0.1667, 0.5012], ["Si", 0.6667, 0.5, 0.5012], ["Si", 0.8333, 0.8333, 0.5012], ["Si", 0.6667, 1.0, 0.5012], ["Si", 0.8333, 0.3333, 0.5012], ["Si", 0.0, 0.6667, 0.5012], ["Si", 0.0, 0.1667, 0.5012], ["C", 0.1667, 0.6667, 0.4871], ["C", 0.3333, 0.0, 0.4871], ["C", 0.1667, 0.1667, 0.4871], ["C", 0.3333, 0.5, 0.4871], ["C", 0.5, 0.8333, 0.4871], ["C", 0.5, 0.3333, 0.4871], ["C", 0.6667, 0.6667, 0.4871], ["C", 0.8333, 0.0, 0.4871], ["C", 0.6667, 0.1667, 0.4871], ["C", 0.8333, 0.5, 0.4871], ["C", 0.0, 0.8333, 0.4871], ["C", 0.0, 0.3333, 0.4871], ["Si", 0.1667, 0.6667, 0.4448], ["Si", 0.3333, 0.0, 0.4448], ["Si", 0.1667, 0.1667, 0.4448], ["Si", 0.3333, 0.5, 0.4448], ["Si", 0.5, 0.8333, 0.4448], ["Si", 0.5, 0.3333, 0.4448], ["Si", 0.6667, 0.6667, 0.4448], ["Si", 0.8333, 0.0, 0.4448], ["Si", 0.6667, 0.1667, 0.4448], ["Si", 0.8333, 0.5, 0.4448], ["Si", 0.0, 0.8333, 0.4448], ["Si", 0.0, 0.3333, 0.4448], ["C", 1.0, 0.5, 0.4308], ["C", 0.1667, 0.8333, 0.4308], ["C", 0.0, 0.0, 0.4308], ["C", 0.1667, 0.3333, 0.4308], ["C", 0.3333, 0.6667, 0.4308], ["C", 0.3333, 0.1667, 0.4308], ["C", 0.5, 0.5, 0.4308], ["C", 0.6667, 0.8333, 0.4308], ["C", 0.5, 1.0, 0.4308], ["C", 0.6667, 0.3333, 0.4308], ["C", 0.8333, 0.6667, 0.4308], ["C", 0.8333, 0.1667, 0.4308], ["Si", 1.0, 0.5, 0.3884], ["Si", 0.1667, 0.8333, 0.3884], ["Si", 0.0, 0.0, 0.3884], ["Si", 0.1667, 0.3333, 0.3884], ["Si", 0.3333, 0.6667, 0.3884], ["Si", 0.3333, 0.1667, 0.3884], ["Si", 0.5, 0.5, 0.3884], ["Si", 0.6667, 0.8333, 0.3884], ["Si", 0.5, 1.0, 0.3884], ["Si", 0.6667, 0.3333, 0.3884], ["Si", 0.8333, 0.6667, 0.3884], ["Si", 0.8333, 0.1667, 0.3884], ["C", 0.1667, 0.6667, 0.3743], ["C", 0.3333, 0.0, 0.3743], ["C", 0.1667, 0.1667, 0.3743], ["C", 0.3333, 0.5, 0.3743], ["C", 0.5, 0.8333, 0.3743], ["C", 0.5, 0.3333, 0.3743], ["C", 0.6667, 0.6667, 0.3743], ["C", 0.8333, 0.0, 0.3743], ["C", 0.6667, 0.1667, 0.3743], ["C", 0.8333, 0.5, 0.3743], ["C", 0.0, 0.8333, 0.3743], ["C", 0.0, 0.3333, 0.3743], ["H", 0.1667, 0.6667, 0.3503], ["H", 0.3333, 0.0, 0.3503], ["H", 0.1667, 0.1667, 0.3503], ["H", 0.3333, 0.5, 0.3503], ["H", 0.5, 0.8333, 0.3503], ["H", 0.5, 0.3333, 0.3503], ["H", 0.6667, 0.6667, 0.3503], ["H", 0.8333, 0.0, 0.3503], ["H", 0.6667, 0.1667, 0.3503], ["H", 0.8333, 0.5, 0.3503], ["H", 0.0, 0.8333, 0.3503], ["H", 0.0, 0.3333, 0.3503], ["Si", 0.9984, 0.5014, 0.999], ["Si", 0.1666, 0.8339, 0.0005], ["Si", 0.0017, 0.9977, 0.9977], ["Si", 0.1656, 0.3359, 0.999], ["Si", 0.3336, 0.6679, 0.0002], ["Si", 0.3334, 0.1652, 0.9968], ["Si", 0.4968, 0.496, 0.9999], ["Si", 0.6655, 0.8305, 0.0006], ["Si", 0.5, 0.9985, 0.9996], ["Si", 0.6686, 0.3321, 0.9999], ["Si", 0.8291, 0.6633, 0.9999], ["Si", 0.8317, 0.1641, 0.9993], ["C", 0.1665, 0.6664, 0.0141], ["C", 0.3345, 0.0014, 0.0138], ["C", 0.1669, 0.1671, 0.0123], ["C", 0.3323, 0.5, 0.0142], ["C", 0.4999, 0.8331, 0.0143], ["C", 0.4992, 0.3304, 0.0131], ["C", 0.6634, 0.6636, 0.0146], ["C", 0.8349, 0.9984, 0.0134], ["C", 0.6662, 0.1649, 0.0143], ["C", 0.8323, 0.4993, 0.0144], ["C", 0.9975, 0.8316, 0.0138], ["C", 0.9981, 0.333, 0.0134], ["Si", 0.1665, 0.6665, 0.0561], ["Si", 0.3339, 0.0009, 0.0559], ["Si", 0.1668, 0.1666, 0.0552], ["Si", 0.3331, 0.5, 0.0562], ["Si", 0.4998, 0.8334, 0.0564], ["Si", 0.4995, 0.3323, 0.0557], ["Si", 0.6661, 0.666, 0.0564], ["Si", 0.8342, 0.9999, 0.0558], ["Si", 0.6665, 0.1663, 0.0562], ["Si", 0.8332, 0.4999, 0.0562], ["Si", 0.9993, 0.8332, 0.056], ["Si", 0.9996, 0.3332, 0.0558], ["C", 0.1667, 0.5, 0.0704], ["C", 0.3333, 0.8333, 0.0704], ["C", 0.1667, 1.0, 0.0704], ["C", 0.3333, 0.3333, 0.0704], ["C", 0.5, 0.6667, 0.0704], ["C", 0.5, 0.1667, 0.0704], ["C", 0.6667, 0.5, 0.0704], ["C", 0.8333, 0.8333, 0.0704], ["C", 0.6667, 1.0, 0.0704], ["C", 0.8333, 0.3333, 0.0704], ["C", 0.0, 0.6667, 0.0704], ["C", 0.0, 0.1667, 0.0704], ["Si", 0.1667, 0.5, 0.1128], ["Si", 0.3333, 0.8333, 0.1128], ["Si", 0.1667, 1.0, 0.1128], ["Si", 0.3333, 0.3333, 0.1128], ["Si", 0.5, 0.6667, 0.1128], ["Si", 0.5, 0.1667, 0.1128], ["Si", 0.6667, 0.5, 0.1128], ["Si", 0.8333, 0.8333, 0.1128], ["Si", 0.6667, 1.0, 0.1128], ["Si", 0.8333, 0.3333, 0.1128], ["Si", 0.0, 0.6667, 0.1128], ["Si", 0.0, 0.1667, 0.1128], ["C", 0.1667, 0.6667, 0.127], ["C", 0.3333, 0.0, 0.127], ["C", 0.1667, 0.1667, 0.127], ["C", 0.3333, 0.5, 0.127], ["C", 0.5, 0.8333, 0.127], ["C", 0.5, 0.3333, 0.127], ["C", 0.6667, 0.6667, 0.127], ["C", 0.8333, 0.0, 0.127], ["C", 0.6667, 0.1667, 0.127], ["C", 0.8333, 0.5, 0.127], ["C", 0.0, 0.8333, 0.127], ["C", 0.0, 0.3333, 0.127], ["Si", 0.1667, 0.6667, 0.1693], ["Si", 0.3333, 0.0, 0.1693], ["Si", 0.1667, 0.1667, 0.1693], ["Si", 0.3333, 0.5, 0.1693], ["Si", 0.5, 0.8333, 0.1693], ["Si", 0.5, 0.3333, 0.1693], ["Si", 0.6667, 0.6667, 0.1693], ["Si", 0.8333, 0.0, 0.1693], ["Si", 0.6667, 0.1667, 0.1693], ["Si", 0.8333, 0.5, 0.1693], ["Si", 0.0, 0.8333, 0.1693], ["Si", 0.0, 0.3333, 0.1693], ["C", 1.0, 0.5, 0.1833], ["C", 0.1667, 0.8333, 0.1833], ["C", 0.0, 0.0, 0.1833], ["C", 0.1667, 0.3333, 0.1833], ["C", 0.3333, 0.6667, 0.1833], ["C", 0.3333, 0.1667, 0.1833], ["C", 0.5, 0.5, 0.1833], ["C", 0.6667, 0.8333, 0.1833], ["C", 0.5, 1.0, 0.1833], ["C", 0.6667, 0.3333, 0.1833], ["C", 0.8333, 0.6667, 0.1833], ["C", 0.8333, 0.1667, 0.1833], ["Si", 1.0, 0.5, 0.2257], ["Si", 0.1667, 0.8333, 0.2257], ["Si", 0.0, 0.0, 0.2257], ["Si", 0.1667, 0.3333, 0.2257], ["Si", 0.3333, 0.6667, 0.2257], ["Si", 0.3333, 0.1667, 0.2257], ["Si", 0.5, 0.5, 0.2257], ["Si", 0.6667, 0.8333, 0.2257], ["Si", 0.5, 1.0, 0.2257], ["Si", 0.6667, 0.3333, 0.2257], ["Si", 0.8333, 0.6667, 0.2257], ["Si", 0.8333, 0.1667, 0.2257], ["C", 0.1667, 0.6667, 0.2398], ["C", 0.3333, 0.0, 0.2398], ["C", 0.1667, 0.1667, 0.2398], ["C", 0.3333, 0.5, 0.2398], ["C", 0.5, 0.8333, 0.2398], ["C", 0.5, 0.3333, 0.2398], ["C", 0.6667, 0.6667, 0.2398], ["C", 0.8333, 0.0, 0.2398], ["C", 0.6667, 0.1667, 0.2398], ["C", 0.8333, 0.5, 0.2398], ["C", 0.0, 0.8333, 0.2398], ["C", 0.0, 0.3333, 0.2398], ["H", 0.1667, 0.6667, 0.2638], ["H", 0.3333, 0.0, 0.2638], ["H", 0.1667, 0.1667, 0.2638], ["H", 0.3333, 0.5, 0.2638], ["H", 0.5, 0.8333, 0.2638], ["H", 0.5, 0.3333, 0.2638], ["H", 0.6667, 0.6667, 0.2638], ["H", 0.8333, 0.0, 0.2638], ["H", 0.6667, 0.1667, 0.2638], ["H", 0.8333, 0.5, 0.2638], ["H", 0.0, 0.8333, 0.2638], ["H", 0.0, 0.3333, 0.2638], ["O", 0.3496, 0.3266, 0.7424], ["O", 0.5087, 0.9976, 0.9629], ["In", 0.9244, 0.9525, 0.7805], ["Ti", 0.1707, 0.9523, 0.9313], ["In", 0.158, 0.5491, 0.6846], ["O", 0.7102, 0.8039, 0.8043], ["Ti", 0.5403, 0.2787, 0.8432], ["O", 0.0063, 0.9939, 0.9607], ["Ti", 0.0374, 0.8139, 0.8306], ["In", 0.4592, 0.832, 0.9244], ["In", 0.8083, 0.6821, 0.882], ["Ti", 0.4944, 0.4807, 0.7253], ["O", 0.6733, 0.5169, 0.915], ["O", 0.3472, 0.6935, 0.7466], ["O", 0.9374, 0.5749, 0.8837], ["O", 0.0712, 0.3606, 0.7102], ["O", 0.2963, 0.8853, 0.9126], ["In", 0.9175, 0.4639, 0.8432], ["O", 0.5114, 0.8447, 0.6977], ["O", 0.3868, 0.7428, 0.8056], ["O", 0.7112, 0.2887, 0.8545], ["O", 0.4919, 0.493, 0.9633], ["O", 0.6647, 0.9901, 0.852], ["O", 0.4764, 0.9633, 0.7558], ["Ti", 0.2144, 0.6103, 0.7821], ["O", 0.1607, 0.352, 0.6507], ["O", 0.7524, 0.9092, 0.7496], ["O", 0.8093, 0.2909, 0.9117], ["O", 0.0173, 0.0178, 0.651], ["O", 0.381, 0.5335, 0.7023], ["O", 0.665, 0.8212, 0.964], ["O", 0.6782, 0.3248, 0.9633], ["O", 0.1743, 0.7885, 0.8512], ["O", 0.6577, 0.3263, 0.6502], ["In", 0.1251, 0.2167, 0.879], ["O", 0.6409, 0.6941, 0.8578], ["O", 0.0701, 0.4896, 0.8123], ["In", 0.4163, 0.2916, 0.9189], ["O", 0.7705, 0.8003, 0.9147], ["O", 0.8239, 0.1568, 0.6503], ["O", 0.8063, 0.6477, 0.9636], ["O", 0.3614, 0.0353, 0.7043], ["O", 0.2384, 0.3537, 0.8438], ["O", 0.5069, 0.5322, 0.6495], ["In", 0.3816, 0.1094, 0.7772], ["O", 0.5177, 0.0208, 0.6504], ["Ti", 0.6472, 0.6512, 0.9391], ["Ti", 0.0045, 0.6989, 0.7352], ["O", 0.168, 0.8484, 0.9649], ["O", 0.171, 0.3606, 0.9627], ["Ti", 0.81, 0.8439, 0.7171], ["O", 0.4728, 0.6399, 0.9192], ["O", 0.3296, 0.1589, 0.9603], ["O", 0.2056, 0.1047, 0.9051], ["O", 0.8841, 0.533, 0.7184], ["O", 0.4333, 0.0831, 0.8329], ["O", 0.5615, 0.5916, 0.7598], ["In", 0.1615, 0.9877, 0.682], ["O", 0.1326, 0.1467, 0.7082], ["O", 0.6598, 0.6772, 0.7016], ["Ti", 0.3795, 0.8571, 0.724], ["O", 0.1677, 0.8434, 0.6515], ["Ti", 0.505, 0.188, 0.683], ["In", 0.7083, 0.5986, 0.7924], ["O", 0.9315, 0.8693, 0.8545], ["Ti", 0.6591, 0.0137, 0.6776], ["In", 0.7839, 0.5025, 0.6785], ["Ti", 0.5081, 0.6679, 0.6751], ["In", 0.4226, 0.5454, 0.8697], ["Ti", 0.2632, 0.5095, 0.9354], ["O", 0.9867, 0.5022, 0.6533], ["O", 0.3504, 0.167, 0.6526], ["In", 0.4236, 0.8872, 0.8422], ["O", 0.9871, 0.8464, 0.7107], ["O", 0.9541, 0.2916, 0.8574], ["In", 0.547, 0.7936, 0.7708], ["O", 0.819, 0.1517, 0.963], ["O", 0.0944, 0.9323, 0.8002], ["O", 0.6441, 0.8359, 0.6497], ["O", 0.8684, 0.7377, 0.7591], ["O", 0.9187, 0.0662, 0.8211], ["O", 0.1015, 0.6808, 0.7679], ["O", 0.6488, 0.153, 0.6976], ["Ti", 0.7906, 0.1746, 0.8786], ["O", 0.5888, 0.3913, 0.8103], ["O", 0.5654, 0.3709, 0.702], ["Ti", 0.7697, 0.9029, 0.8411], ["Ti", 0.161, 0.2876, 0.7376], ["O", 0.1778, 0.7328, 0.7099], ["In", 0.08, 0.2941, 0.8101], ["Ti", 0.1588, 0.7218, 0.892], ["O", 0.2847, 0.3906, 0.9062], ["Ti", 0.6428, 0.1622, 0.9364], ["O", 0.337, 0.6719, 0.9633], ["O", 0.4755, 0.3615, 0.8712], ["O", 0.999, 0.511, 0.9631], ["O", 0.3684, 0.7343, 0.876], ["O", 0.1966, 0.4372, 0.7706], ["O", 0.6564, 0.0144, 0.9131], ["In", 0.8523, 0.495, 0.9321], ["O", 0.0366, 0.7979, 0.9106], ["O", 0.1613, 0.5683, 0.9125], ["O", 0.8819, 0.6293, 0.8222], ["O", 0.9142, 0.0957, 0.8927], ["In", 0.8415, 0.0018, 0.9352], ["O", 0.3357, 0.6616, 0.6522], ["O", 0.8157, 0.9926, 0.6947], ["In", 0.0058, 0.1853, 0.6777], ["O", 0.0505, 0.1673, 0.7682], ["O", 0.8262, 0.6686, 0.6506], ["O", 0.5211, 0.1757, 0.9129]]}, "structure_after_r2scan": {"lattice_angstrom": [[9.228, 5.328, 0.0], [-9.228, 5.328, 0.0], [0.0, 0.0, 44.626]], "sites_fractional": [["Si", 0.9952, 0.4992, 0.6158], ["Si", 0.1656, 0.8343, 0.6156], ["Si", 0.0018, 0.0012, 0.6146], ["Si", 0.1661, 0.3376, 0.6143], ["Si", 0.332, 0.6656, 0.6154], ["Si", 0.3353, 0.168, 0.615], ["Si", 0.5005, 0.5032, 0.6131], ["Si", 0.6633, 0.8319, 0.6139], ["Si", 0.4992, 0.0028, 0.6132], ["Si", 0.6652, 0.3323, 0.6131], ["Si", 0.8328, 0.6686, 0.6149], ["Si", 0.8304, 0.1654, 0.6134], ["C", 0.165, 0.6655, 0.602], ["C", 0.3322, 0.0006, 0.6003], ["C", 0.1682, 0.1698, 0.601], ["C", 0.333, 0.5017, 0.6], ["C", 0.4969, 0.8335, 0.6006], ["C", 0.4994, 0.3351, 0.6003], ["C", 0.667, 0.6685, 0.5998], ["C", 0.8325, 0.9986, 0.6006], ["C", 0.6658, 0.167, 0.5991], ["C", 0.8319, 0.5007, 0.6006], ["C", 0.9997, 0.8342, 0.6006], ["C", 0.9973, 0.3339, 0.6005], ["Si", 0.1664, 0.6662, 0.5586], ["Si", 0.3328, 0.0, 0.5579], ["Si", 0.1673, 0.1672, 0.5582], ["Si", 0.3331, 0.5004, 0.5577], ["Si", 0.4989, 0.8329, 0.5579], ["Si", 0.4995, 0.3335, 0.5578], ["Si", 0.6671, 0.6673, 0.5576], ["Si", 0.8332, 0.9992, 0.5579], ["Si", 0.6667, 0.1668, 0.5573], ["Si", 0.8335, 0.5002, 0.558], ["Si", 0.9999, 0.8336, 0.5582], ["Si", 0.9993, 0.3336, 0.558], ["C", 0.1667, 0.5, 0.5437], ["C", 0.3333, 0.8333, 0.5437], ["C", 0.1667, 1.0, 0.5437], ["C", 0.3333, 0.3333, 0.5437], ["C", 0.5, 0.6667, 0.5437], ["C", 0.5, 0.1667, 0.5437], ["C", 0.6667, 0.5, 0.5437], ["C", 0.8333, 0.8333, 0.5437], ["C", 0.6667, 1.0, 0.5437], ["C", 0.8333, 0.3333, 0.5437], ["C", 0.0, 0.6667, 0.5437], ["C", 0.0, 0.1667, 0.5437], ["Si", 0.1667, 0.5, 0.5012], ["Si", 0.3333, 0.8333, 0.5012], ["Si", 0.1667, 1.0, 0.5012], ["Si", 0.3333, 0.3333, 0.5012], ["Si", 0.5, 0.6667, 0.5012], ["Si", 0.5, 0.1667, 0.5012], ["Si", 0.6667, 0.5, 0.5012], ["Si", 0.8333, 0.8333, 0.5012], ["Si", 0.6667, 1.0, 0.5012], ["Si", 0.8333, 0.3333, 0.5012], ["Si", 0.0, 0.6667, 0.5012], ["Si", 0.0, 0.1667, 0.5012], ["C", 0.1667, 0.6667, 0.4871], ["C", 0.3333, 0.0, 0.4871], ["C", 0.1667, 0.1667, 0.4871], ["C", 0.3333, 0.5, 0.4871], ["C", 0.5, 0.8333, 0.4871], ["C", 0.5, 0.3333, 0.4871], ["C", 0.6667, 0.6667, 0.4871], ["C", 0.8333, 0.0, 0.4871], ["C", 0.6667, 0.1667, 0.4871], ["C", 0.8333, 0.5, 0.4871], ["C", 0.0, 0.8333, 0.4871], ["C", 0.0, 0.3333, 0.4871], ["Si", 0.1667, 0.6667, 0.4448], ["Si", 0.3333, 0.0, 0.4448], ["Si", 0.1667, 0.1667, 0.4448], ["Si", 0.3333, 0.5, 0.4448], ["Si", 0.5, 0.8333, 0.4448], ["Si", 0.5, 0.3333, 0.4448], ["Si", 0.6667, 0.6667, 0.4448], ["Si", 0.8333, 0.0, 0.4448], ["Si", 0.6667, 0.1667, 0.4448], ["Si", 0.8333, 0.5, 0.4448], ["Si", 0.0, 0.8333, 0.4448], ["Si", 0.0, 0.3333, 0.4448], ["C", 1.0, 0.5, 0.4308], ["C", 0.1667, 0.8333, 0.4308], ["C", 0.0, 0.0, 0.4308], ["C", 0.1667, 0.3333, 0.4308], ["C", 0.3333, 0.6667, 0.4308], ["C", 0.3333, 0.1667, 0.4308], ["C", 0.5, 0.5, 0.4308], ["C", 0.6667, 0.8333, 0.4308], ["C", 0.5, 1.0, 0.4308], ["C", 0.6667, 0.3333, 0.4308], ["C", 0.8333, 0.6667, 0.4308], ["C", 0.8333, 0.1667, 0.4308], ["Si", 1.0, 0.5, 0.3884], ["Si", 0.1667, 0.8333, 0.3884], ["Si", 0.0, 0.0, 0.3884], ["Si", 0.1667, 0.3333, 0.3884], ["Si", 0.3333, 0.6667, 0.3884], ["Si", 0.3333, 0.1667, 0.3884], ["Si", 0.5, 0.5, 0.3884], ["Si", 0.6667, 0.8333, 0.3884], ["Si", 0.5, 1.0, 0.3884], ["Si", 0.6667, 0.3333, 0.3884], ["Si", 0.8333, 0.6667, 0.3884], ["Si", 0.8333, 0.1667, 0.3884], ["C", 0.1667, 0.6667, 0.3743], ["C", 0.3333, 0.0, 0.3743], ["C", 0.1667, 0.1667, 0.3743], ["C", 0.3333, 0.5, 0.3743], ["C", 0.5, 0.8333, 0.3743], ["C", 0.5, 0.3333, 0.3743], ["C", 0.6667, 0.6667, 0.3743], ["C", 0.8333, 0.0, 0.3743], ["C", 0.6667, 0.1667, 0.3743], ["C", 0.8333, 0.5, 0.3743], ["C", 0.0, 0.8333, 0.3743], ["C", 0.0, 0.3333, 0.3743], ["H", 0.1667, 0.6667, 0.3503], ["H", 0.3333, 0.0, 0.3503], ["H", 0.1667, 0.1667, 0.3503], ["H", 0.3333, 0.5, 0.3503], ["H", 0.5, 0.8333, 0.3503], ["H", 0.5, 0.3333, 0.3503], ["H", 0.6667, 0.6667, 0.3503], ["H", 0.8333, 0.0, 0.3503], ["H", 0.6667, 0.1667, 0.3503], ["H", 0.8333, 0.5, 0.3503], ["H", 0.0, 0.8333, 0.3503], ["H", 0.0, 0.3333, 0.3503], ["Si", 0.0005, 0.5013, 0.9992], ["Si", 0.1681, 0.8338, 0.0004], ["Si", 0.0023, 0.9991, 0.9988], ["Si", 0.1673, 0.3342, 0.9999], ["Si", 0.3344, 0.6661, 0.0009], ["Si", 0.3344, 0.1644, 0.9976], ["Si", 0.4988, 0.4966, 0.9994], ["Si", 0.6665, 0.8309, 0.0005], ["Si", 0.5017, 0.9999, 0.0004], ["Si", 0.6708, 0.3324, 0.9995], ["Si", 0.8315, 0.6646, 0.0008], ["Si", 0.8329, 0.1643, 0.9997], ["C", 0.1678, 0.6664, 0.0138], ["C", 0.3351, 0.0004, 0.0138], ["C", 0.1688, 0.167, 0.0128], ["C", 0.3341, 0.4992, 0.0142], ["C", 0.5008, 0.8332, 0.0141], ["C", 0.5015, 0.3313, 0.0125], ["C", 0.6644, 0.6641, 0.0144], ["C", 0.8344, 0.9983, 0.0136], ["C", 0.6677, 0.1659, 0.0142], ["C", 0.834, 0.4993, 0.0141], ["C", 0.0001, 0.8321, 0.0137], ["C", 0.9997, 0.3328, 0.0133], ["Si", 0.1667, 0.6665, 0.0563], ["Si", 0.3337, 0.0005, 0.0561], ["Si", 0.1672, 0.1667, 0.0557], ["Si", 0.3336, 0.4997, 0.0564], ["Si", 0.5001, 0.8334, 0.0565], ["Si", 0.5, 0.3327, 0.0557], ["Si", 0.6659, 0.666, 0.0565], ["Si", 0.8338, 0.9997, 0.0561], ["Si", 0.6668, 0.1667, 0.0564], ["Si", 0.8334, 0.4996, 0.0563], ["Si", 0.9999, 0.8332, 0.0562], ["Si", 0.9998, 0.3331, 0.056], ["C", 0.1667, 0.5, 0.0704], ["C", 0.3333, 0.8333, 0.0704], ["C", 0.1667, 1.0, 0.0704], ["C", 0.3333, 0.3333, 0.0704], ["C", 0.5, 0.6667, 0.0704], ["C", 0.5, 0.1667, 0.0704], ["C", 0.6667, 0.5, 0.0704], ["C", 0.8333, 0.8333, 0.0704], ["C", 0.6667, 1.0, 0.0704], ["C", 0.8333, 0.3333, 0.0704], ["C", 0.0, 0.6667, 0.0704], ["C", 0.0, 0.1667, 0.0704], ["Si", 0.1667, 0.5, 0.1128], ["Si", 0.3333, 0.8333, 0.1128], ["Si", 0.1667, 1.0, 0.1128], ["Si", 0.3333, 0.3333, 0.1128], ["Si", 0.5, 0.6667, 0.1128], ["Si", 0.5, 0.1667, 0.1128], ["Si", 0.6667, 0.5, 0.1128], ["Si", 0.8333, 0.8333, 0.1128], ["Si", 0.6667, 1.0, 0.1128], ["Si", 0.8333, 0.3333, 0.1128], ["Si", 0.0, 0.6667, 0.1128], ["Si", 0.0, 0.1667, 0.1128], ["C", 0.1667, 0.6667, 0.127], ["C", 0.3333, 0.0, 0.127], ["C", 0.1667, 0.1667, 0.127], ["C", 0.3333, 0.5, 0.127], ["C", 0.5, 0.8333, 0.127], ["C", 0.5, 0.3333, 0.127], ["C", 0.6667, 0.6667, 0.127], ["C", 0.8333, 0.0, 0.127], ["C", 0.6667, 0.1667, 0.127], ["C", 0.8333, 0.5, 0.127], ["C", 0.0, 0.8333, 0.127], ["C", 0.0, 0.3333, 0.127], ["Si", 0.1667, 0.6667, 0.1693], ["Si", 0.3333, 0.0, 0.1693], ["Si", 0.1667, 0.1667, 0.1693], ["Si", 0.3333, 0.5, 0.1693], ["Si", 0.5, 0.8333, 0.1693], ["Si", 0.5, 0.3333, 0.1693], ["Si", 0.6667, 0.6667, 0.1693], ["Si", 0.8333, 0.0, 0.1693], ["Si", 0.6667, 0.1667, 0.1693], ["Si", 0.8333, 0.5, 0.1693], ["Si", 0.0, 0.8333, 0.1693], ["Si", 0.0, 0.3333, 0.1693], ["C", 1.0, 0.5, 0.1833], ["C", 0.1667, 0.8333, 0.1833], ["C", 0.0, 0.0, 0.1833], ["C", 0.1667, 0.3333, 0.1833], ["C", 0.3333, 0.6667, 0.1833], ["C", 0.3333, 0.1667, 0.1833], ["C", 0.5, 0.5, 0.1833], ["C", 0.6667, 0.8333, 0.1833], ["C", 0.5, 1.0, 0.1833], ["C", 0.6667, 0.3333, 0.1833], ["C", 0.8333, 0.6667, 0.1833], ["C", 0.8333, 0.1667, 0.1833], ["Si", 1.0, 0.5, 0.2257], ["Si", 0.1667, 0.8333, 0.2257], ["Si", 0.0, 0.0, 0.2257], ["Si", 0.1667, 0.3333, 0.2257], ["Si", 0.3333, 0.6667, 0.2257], ["Si", 0.3333, 0.1667, 0.2257], ["Si", 0.5, 0.5, 0.2257], ["Si", 0.6667, 0.8333, 0.2257], ["Si", 0.5, 1.0, 0.2257], ["Si", 0.6667, 0.3333, 0.2257], ["Si", 0.8333, 0.6667, 0.2257], ["Si", 0.8333, 0.1667, 0.2257], ["C", 0.1667, 0.6667, 0.2398], ["C", 0.3333, 0.0, 0.2398], ["C", 0.1667, 0.1667, 0.2398], ["C", 0.3333, 0.5, 0.2398], ["C", 0.5, 0.8333, 0.2398], ["C", 0.5, 0.3333, 0.2398], ["C", 0.6667, 0.6667, 0.2398], ["C", 0.8333, 0.0, 0.2398], ["C", 0.6667, 0.1667, 0.2398], ["C", 0.8333, 0.5, 0.2398], ["C", 0.0, 0.8333, 0.2398], ["C", 0.0, 0.3333, 0.2398], ["H", 0.1667, 0.6667, 0.2638], ["H", 0.3333, 0.0, 0.2638], ["H", 0.1667, 0.1667, 0.2638], ["H", 0.3333, 0.5, 0.2638], ["H", 0.5, 0.8333, 0.2638], ["H", 0.5, 0.3333, 0.2638], ["H", 0.6667, 0.6667, 0.2638], ["H", 0.8333, 0.0, 0.2638], ["H", 0.6667, 0.1667, 0.2638], ["H", 0.8333, 0.5, 0.2638], ["H", 0.0, 0.8333, 0.2638], ["H", 0.0, 0.3333, 0.2638], ["O", 0.3564, 0.2778, 0.7491], ["O", 0.5128, 0.0006, 0.9632], ["In", 0.9375, 0.9517, 0.778], ["Ti", 0.2012, 0.9289, 0.9273], ["In", 0.1543, 0.5455, 0.6826], ["O", 0.7064, 0.7777, 0.8037], ["Ti", 0.5447, 0.2687, 0.8426], ["O", 0.0049, 0.9985, 0.9623], ["Ti", 0.0578, 0.8064, 0.8228], ["In", 0.4847, 0.8294, 0.9322], ["In", 0.8541, 0.6987, 0.8823], ["Ti", 0.4926, 0.4367, 0.7278], ["O", 0.7089, 0.5291, 0.9132], ["O", 0.3712, 0.7147, 0.7467], ["O", 0.9718, 0.5652, 0.8805], ["O", 0.0796, 0.3631, 0.7102], ["O", 0.3192, 0.8585, 0.9099], ["In", 0.9239, 0.4447, 0.8406], ["O", 0.5102, 0.8453, 0.6986], ["O", 0.4014, 0.7248, 0.8036], ["O", 0.711, 0.2732, 0.8536], ["O", 0.4951, 0.4967, 0.9618], ["O", 0.6603, 0.9679, 0.8507], ["O", 0.4164, 0.9794, 0.7563], ["Ti", 0.2267, 0.6011, 0.7809], ["O", 0.1622, 0.3545, 0.6507], ["O", 0.7588, 0.8866, 0.7484], ["O", 0.816, 0.2833, 0.9099], ["O", 0.0127, 0.0128, 0.6515], ["O", 0.3884, 0.4985, 0.7068], ["O", 0.6626, 0.8208, 0.963], ["O", 0.6839, 0.3249, 0.9624], ["O", 0.1901, 0.7955, 0.8456], ["O", 0.6581, 0.3228, 0.65], ["In", 0.1382, 0.1941, 0.8789], ["O", 0.6659, 0.691, 0.859], ["O", 0.078, 0.4666, 0.8089], ["In", 0.4176, 0.2777, 0.9212], ["O", 0.7887, 0.8046, 0.9145], ["O", 0.821, 0.1521, 0.6502], ["O", 0.8095, 0.6524, 0.9643], ["O", 0.3586, 0.0278, 0.7008], ["O", 0.2411, 0.3203, 0.8425], ["O", 0.5054, 0.524, 0.65], ["In", 0.3549, 0.0954, 0.7811], ["O", 0.5165, 0.021, 0.6502], ["Ti", 0.6692, 0.6522, 0.9381], ["Ti", 0.012, 0.6998, 0.7374], ["O", 0.1751, 0.845, 0.9641], ["O", 0.179, 0.3559, 0.963], ["Ti", 0.8153, 0.8489, 0.7126], ["O", 0.4863, 0.6397, 0.9167], ["O", 0.3364, 0.1565, 0.9609], ["O", 0.2213, 0.0858, 0.904], ["O", 0.8863, 0.5402, 0.7196], ["O", 0.4347, 0.0759, 0.8249], ["O", 0.5823, 0.5638, 0.7594], ["In", 0.1597, 0.9838, 0.6802], ["O", 0.1459, 0.1541, 0.7066], ["O", 0.6647, 0.6792, 0.7008], ["Ti", 0.3733, 0.8627, 0.7234], ["O", 0.1665, 0.8351, 0.6517], ["Ti", 0.5051, 0.1768, 0.6796], ["In", 0.7255, 0.5848, 0.7939], ["O", 0.953, 0.8585, 0.8484], ["Ti", 0.6552, 0.0087, 0.6768], ["In", 0.7902, 0.4989, 0.6778], ["Ti", 0.5065, 0.6527, 0.6758], ["In", 0.4401, 0.5365, 0.8704], ["Ti", 0.2862, 0.4995, 0.9366], ["O", 0.9815, 0.497, 0.6534], ["O", 0.3495, 0.165, 0.652], ["In", 0.4288, 0.8719, 0.8375], ["O", 0.9936, 0.8499, 0.7141], ["O", 0.9485, 0.2672, 0.8539], ["In", 0.554, 0.7449, 0.7683], ["O", 0.82, 0.1531, 0.963], ["O", 0.1397, 0.9665, 0.7966], ["O", 0.6391, 0.8231, 0.6509], ["O", 0.9045, 0.7396, 0.7681], ["O", 0.9135, 0.0431, 0.8181], ["O", 0.1161, 0.6803, 0.7699], ["O", 0.6462, 0.1442, 0.6982], ["Ti", 0.7938, 0.1585, 0.878], ["O", 0.5895, 0.3769, 0.8096], ["O", 0.5746, 0.3596, 0.7019], ["Ti", 0.7674, 0.8787, 0.8391], ["Ti", 0.1756, 0.2914, 0.7362], ["O", 0.1811, 0.729, 0.7111], ["In", 0.0779, 0.2702, 0.8111], ["Ti", 0.185, 0.6895, 0.8878], ["O", 0.2965, 0.3771, 0.9062], ["Ti", 0.6526, 0.1631, 0.9365], ["O", 0.3436, 0.665, 0.9636], ["O", 0.4884, 0.3566, 0.8707], ["O", 0.0051, 0.5112, 0.9631], ["O", 0.3433, 0.6868, 0.8673], ["O", 0.233, 0.4485, 0.7652], ["O", 0.6649, 0.0109, 0.9134], ["In", 0.8715, 0.4901, 0.93], ["O", 0.0523, 0.7819, 0.909], ["O", 0.1784, 0.5534, 0.9135], ["O", 0.8984, 0.6128, 0.822], ["O", 0.9255, 0.0929, 0.8926], ["In", 0.8521, 0.0052, 0.9359], ["O", 0.3386, 0.6558, 0.6535], ["O", 0.8207, 0.0041, 0.6952], ["In", 0.0095, 0.1883, 0.6766], ["O", 0.0561, 0.1725, 0.7667], ["O", 0.8289, 0.6681, 0.6513], ["O", 0.5262, 0.1689, 0.9124]]}, "definitions": "The barrier for holes is the channel's valence edge less the insulator's, and that for electrons is the insulator's conduction edge less the channel's. By our own rule, the glass's valence edge passes over one filled level for every 20 anions, which in oxides usually puts it 0.2 to 0.7 eV under the highest, and with nitrogen can put it further. Its conduction edge passes over up to as many empty levels that are spread over fewer than ten atoms.", "run_times": ["r²SCAN and HSE06 on the channel's crystal (8 atoms): 8 s on 16 vCPUs (Intel Xeon).", "melt, quench and vibrations of the glass with PET-MAD, 6 runs (110 atoms): 2,303 to 4,123 s each on 4 vCPUs (AMD EPYC).", "r²SCAN relaxation of the glass in the DFT code, 6 runs (110 atoms): 194 to 642 s each on 16 vCPUs (AMD EPYC).", "levels of the glass in the DFT code, once with HSE06 and twice with dielectric-dependent PBE0, 6 runs (110 atoms): 297 to 494 s each on 16 vCPUs (AMD EPYC).", "melt and quench of the insulator on the channel with PET-MAD, 10 runs (279 atoms): 996 to 2,407 s each on 16 vCPUs (AMD EPYC, Intel Xeon).", "r²SCAN relaxation of the stack in the DFT code, 10 runs (375 atoms): 235 to 937 s each on 16 vCPUs (Intel Xeon)."]}